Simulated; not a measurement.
{"compound": "Cs4Li4(OtBu)8", "formula": "C32H72Cs4Li4O8", "g_per_mol": 1144.3, "ligands_with_charges_guessed_from_their_bond_lengths": {"OtBu": "CC(C)(C)[O-], bound 4 by 1 O to 3 metal atoms, 4 by 1 O to 4 metal atoms"}, "crystal": "The start is a measured structure (at 160 K, David R. Armstrong et al., 2000, doi:10.1021/ja002217z; COD 4116234). As it's used here, it's in P2_1 and is made of molecules, with 2 C32H72Cs4Li4O8 in a primitive cell.", "method": "Plane-wave PAW DFT in VASP 6.6.1, at 520 eV, without spin–orbit coupling. rev-vdW-DF2 relaxed the crystal, with its cell and in its starting symmetry unless a mode at Γ proved clearly unstable, and the free molecule. r²SCAN-D4, r²SCAN+rVV10 and, in all but the dearest crystals, PBE0-D4 are single points on those structures. The compound is taken to stay this crystal and to evaporate whole: melting, other crystal forms, the loss of a ligand and decomposition weren't calculated, so a value doesn't show that it can be sublimed. Each molecule is in a cube that keeps it over 9 Å from its images, with a dipole correction. The crystal's k-mesh is 2×2×1 for its energies, in a primitive cell of 12.0×12.6×17.0 Å, and repeats over at least 10.5 Å for its relaxation. PBE0's exact exchange is cut off at 7 Å in both phases. No larger or smaller molecule was tried in the vapour. Its vibrations weren't calculated, so it has no vapour pressure, and the crystal's stability is untested.", "known_errors": ["In a check against measurements, rev-vdW-DF2 met our marks for enthalpies and temperatures, but missed our mark for changes between like compounds. They're mostly halides, carbonyls, cyclopentadienyls and β-diketonates, with no amide or alkoxide. Some vibrations, single points and gases' shapes were redone after its first scores.", "On 69 measured crystals the enthalpy's mean error was 13% in rev-vdW-DF2, 13% in r²SCAN-D4, 19% in r²SCAN+rVV10 and 11% in PBE0-D4, with biases of +8%, +3%, +17% and +3%. Part of that is the measurements', as two of one compound differ by 13% on average, in the 39 that have several. In rev-vdW-DF2 the change between 92 like pairs was off by 14 kJ/mol (81% of its mean size), with the right sign in 40 of the 53 changes of 10 kJ/mol or more.", "On 29, the kelvins at which a measured pressure is reached were off by 8%, 12%, 8% and 12%, in that order of methods, and the pressures by a mean 1.0, 1.6, 1.0 and 1.7 powers of ten. For the 16 metal-organics, hypothetical packings included, log10 of the calculated pressure over the measured one averaged +1.2, +1.9, +0.1 and +2.4, and 9 M(acac)3's entropies of sublimation were 12 to 20% too high, which r²SCAN+rVV10's high enthalpies offset.", "Hypothetical packings were off by 24% in 25 enthalpies and 15% in 6 temperatures, in rev-vdW-DF2. The worst temperature, ZrBr4's, was off by -44%.", "A second DFT program, our DFT code, repeated 44 early crystals' static energies on the same structures. It differed by a mean 1.5% in r²SCAN+rVV10, but was always lower in rev-vdW-DF2: by 4 to 7% for compounds with carbon, and by up to 18% for halides.", "In small crystals, 680 eV (six tested) or finer grids (five) moved the static energies by 0.6% at most. Another 3 Å on the least vacuum and the mesh's least repeat (eleven) moved them by up to 0.3%, or 2% in SbI3. A larger cell for the vibrations moved six crystals' entropies by up to 1.6%, and their lowest optical modes by up to 7%, but in 39 whose first cell had forces of over 0.04 eV/Å it moved the entropy by up to 6%, and in 17 of those a low mode by 10 to 58%. ", "For a random 30 early molecules of over 35 atoms, a longer search of the gas's shapes, from another seed, gained at most 0.6 kJ/mol (0.3% of the static energy). "], "spin": {"net_unpaired_electrons": "0", "about": "No other spin of the crystal's own molecule was calculated."}, "sublimation": [{"change": "Cs4Li4(OtBu)8, crystal → Cs4Li4(OtBu)8, gas", "static_energy_kJ_per_mol": {"rev-vdW-DF2": 183.7, "r²SCAN-D4": 155.9, "r²SCAN+rVV10": 187.3, "PBE0-D4": 155.7, "range": "31.6 kJ/mol, 19% of their mean size"}, "enthalpy_at_298_K_kJ_per_mol_guessed_as_2RT_less": {"rev-vdW-DF2": 178.7, "r²SCAN-D4": 150.9, "r²SCAN+rVV10": 182.4, "PBE0-D4": 150.7, "range": "31.7 kJ/mol, 19% of their mean size"}}], "parts_of_the_first_static_energy_kJ_per_mol": {"parting_the_rigid_molecules_in_rev-vdW-DF2": 191.6, "their_relaxing_in_the_gas_in_rev-vdW-DF2": -7.9, "the_D4_term_of_r²SCAN-D4": 113.8, "the_D4_term_of_PBE0-D4": 180.3}, "in_rev-vdW-DF2": {"mean_bonds_Å": {"measured": {"Li–O": 1.894, "Cs–O": 3.091, "Li to Li (bridged, and perhaps no bond)": 2.466, "Cs to Li (bridged, and perhaps no bond)": 3.404, "Cs to Cs (bridged, and perhaps no bond)": 4.269}, "relaxed_crystal": {"Li–O": 1.901, "Cs–O": 3.088, "Li to Li (bridged, and perhaps no bond)": 2.45, "Cs to Li (bridged, and perhaps no bond)": 3.393, "Cs to Cs (bridged, and perhaps no bond)": 4.334}, "gas": {"Li–O": 1.902, "Cs–O": 3.089, "Li to Li (bridged, and perhaps no bond)": 2.458, "Cs to Li (bridged, and perhaps no bond)": 3.401, "Cs to Cs (bridged, and perhaps no bond)": 4.306}}, "crystal": {"density_g_per_cm3": 1.552, "short_contacts_between_molecules_Å": {"H···H": 2.16, "C···H": 2.84, "C···C": 3.76, "Cs···C": 3.75}, "space_group": "P2_1", "hall_symbol": "P 2yb", "cell_Å_and_degrees": [12.016, 17.035, 12.631, 90.0, 108.75, 90.0], "fractional_sites": "Cs 0.1941 0.1218 0.5832; Cs 0.1949 0.3798 0.5849; Cs 0.3275 0.1261 0.9482; Cs 0.3283 0.3733 0.9493; O 0.3249 0.2509 0.5206; O 0.1090 0.0765 0.7708; O 0.1098 0.4242 0.7727; O 0.5101 0.2494 0.0158; O 0.0255 0.2507 0.6450; O 0.4516 0.1619 0.7662; O 0.4525 0.3380 0.7673; O 0.1235 0.2500 0.8922; C 0.3061 0.1780 0.3513; C 0.3067 0.3250 0.3524; C 0.4911 0.2510 0.4512; C 0.7211 0.2494 0.0978; C 0.5936 0.1756 0.1869; C 0.5936 0.3231 0.1869; C 0.0516 0.9518 0.6786; C 0.9370 0.0121 0.7914; C 0.9377 0.4881 0.7938; C 0.0535 0.5500 0.6834; C 0.8434 0.1782 0.5667; C 0.8456 0.3252 0.5653; C 0.9334 0.2498 0.4422; C 0.6509 0.1393 0.7668; C 0.6517 0.3600 0.7672; C 0.9297 0.2499 0.9123; C 0.3561 0.2512 0.4228; C 0.6012 0.2494 0.1182; C 0.0613 0.0032 0.7817; C 0.0624 0.4972 0.7852; C 0.9161 0.2510 0.5577; C 0.5330 0.1023 0.7635; C 0.5344 0.3974 0.7652; C 0.0635 0.2498 0.9723; C 0.4875 0.0516 0.6570; C 0.4890 0.4491 0.6596; C 0.1399 0.9596 0.8863; C 0.1408 0.5396 0.8910; C 0.5569 0.0470 0.8652; C 0.5596 0.4519 0.8679; C 0.0952 0.1767 0.0476; C 0.0954 0.3226 0.0483; Li 0.4250 0.2503 0.6653; Li 0.0601 0.1783 0.7680; Li 0.0605 0.3224 0.7688; Li 0.5053 0.2497 0.8693; H 0.3409 0.1240 0.3990; H 0.3295 0.1762 0.2736; H 0.2092 0.1773 0.3277; H 0.3419 0.3786 0.4009; H 0.3303 0.3274 0.2748; H 0.2098 0.3260 0.3287; H 0.5189 0.2510 0.3760; H 0.5292 0.3034 0.5011; H 0.5287 0.1983 0.5007; H 0.7279 0.1969 0.0492; H 0.7280 0.3020 0.0494; H 0.7966 0.2493 0.1760; H 0.5084 0.1741 0.2027; H 0.6640 0.1735 0.2687; H 0.6009 0.1223 0.1399; H 0.5084 0.3246 0.2027; H 0.6640 0.3253 0.2686; H 0.6009 0.3764 0.1399; H 0.9977 0.9828 0.6023; H 0.0108 0.8944 0.6832; H 0.1394 0.9406 0.6712; H 0.9406 0.0484 0.8647; H 0.8972 0.9550 0.8005; H 0.8789 0.0414 0.7161; H 0.9407 0.4509 0.8662; H 0.8799 0.4595 0.7177; H 0.8980 0.5449 0.8039; H 0.9996 0.5200 0.6063; H 0.0132 0.6073 0.6894; H 0.1416 0.5612 0.6767; H 0.8925 0.1242 0.5623; H 0.7576 0.1763 0.4996; H 0.8263 0.1784 0.6475; H 0.8961 0.3783 0.5599; H 0.7599 0.3276 0.4981; H 0.8286 0.3265 0.6461; H 0.9847 0.3008 0.4311; H 0.8487 0.2512 0.3739; H 0.9796 0.1962 0.4311; H 0.6388 0.1783 0.6943; H 0.7170 0.0947 0.7658; H 0.6871 0.1746 0.8436; H 0.6388 0.3217 0.6938; H 0.7183 0.4044 0.7668; H 0.6877 0.3240 0.8432; H 0.9032 0.3025 0.8590; H 0.9031 0.1974 0.8588; H 0.8795 0.2499 0.9716; H 0.4098 0.0172 0.6577; H 0.4636 0.0891 0.5819; H 0.5545 0.0091 0.6505; H 0.4118 0.4837 0.6613; H 0.4644 0.4122 0.5839; H 0.5563 0.4914 0.6536; H 0.2294 0.9529 0.8811; H 0.1067 0.9004 0.8949; H 0.1450 0.9927 0.9629; H 0.2304 0.5467 0.8864; H 0.1077 0.5986 0.9011; H 0.1455 0.5054 0.9666; H 0.5875 0.0808 0.9437; H 0.6256 0.0038 0.8653; H 0.4768 0.0139 0.8620; H 0.5899 0.4172 0.9458; H 0.6290 0.4946 0.8686; H 0.4801 0.4853 0.8656; H 0.0751 0.1226 0.9972; H 0.0461 0.1752 0.1079; H 0.1894 0.1772 0.0970; H 0.0755 0.3769 0.9983; H 0.0462 0.3239 0.1086; H 0.1896 0.3219 0.0977"}, "gas": {"Cs4Li4(OtBu)8": {"search": "The learned potential OrbMol-v2 relaxed 48 shaken starts, with any groups turned, and no other isomer tried. DFT relaxed the shape that it has in the crystal's start, and the potential's lowest. The second ended lower, by 1.2 kJ/mol.", "ligand_atoms_at_bonding_distance": "Li has 3 O (×4); Cs has 4 O (×4)", "dipole_D": 0.0, "structure_Å": "Cs -2.867 -0.099 -1.020; Cs -0.153 3.038 0.138; Cs 0.153 -3.038 -0.138; Cs 2.867 0.099 1.020; O -1.460 2.125 -2.334; O -2.473 -2.260 0.935; O 1.249 2.042 2.523; O 2.683 -1.907 -1.124; O -1.818 0.878 1.881; O -0.165 -0.946 -2.586; O 1.711 1.223 -1.786; O 0.271 -1.154 2.491; C -3.613 2.636 -3.321; C -2.037 4.458 -2.649; C -1.482 2.980 -4.596; C 4.998 -2.388 -0.593; C 4.152 -2.503 -2.950; C 3.422 -4.210 -1.266; C -4.730 -2.923 0.352; C -3.866 -3.164 2.693; C 1.196 2.686 4.854; C 1.591 4.382 3.050; C -2.659 3.043 2.631; C -4.233 1.224 1.959; C -2.889 1.002 4.055; C 0.386 -1.088 -4.945; C 2.755 1.650 -3.934; C -0.252 -1.564 4.825; C -2.121 3.014 -3.192; C 3.771 -2.719 -1.471; C -3.471 -3.206 1.202; C 1.822 2.912 3.461; C -2.861 1.515 2.600; C -0.479 -1.630 -3.789; C 2.682 2.024 -2.440; C 0.657 -1.909 3.628; C -1.962 -1.437 -4.164; C 2.327 3.521 -2.333; C -2.975 -4.630 0.865; C 3.345 2.675 3.562; C -0.210 -3.142 -3.652; C 4.079 1.816 -1.821; C 0.542 -3.422 3.355; C 2.116 -1.603 4.026; Li -0.041 0.986 -2.572; Li -1.595 -1.042 1.989; Li -0.046 0.748 2.650; Li 1.683 -0.692 -2.068; H -3.712 1.616 -3.730; H -4.164 3.320 -3.988; H -4.098 2.670 -2.330; H -2.504 4.512 -1.649; H -0.982 4.770 -2.565; H -2.552 5.183 -3.300; H -1.974 3.668 -5.305; H -0.418 3.262 -4.530; H -1.545 1.960 -5.011; H 5.290 -1.333 -0.732; H 4.755 -2.552 0.472; H 5.872 -3.015 -0.839; H 3.293 -2.748 -3.597; H 5.006 -3.126 -3.266; H 4.420 -1.446 -3.116; H 2.561 -4.488 -1.897; H 4.260 -4.878 -1.527; H 3.161 -4.395 -0.208; H -5.126 -1.919 0.584; H -5.535 -3.653 0.536; H -4.477 -2.965 -0.722; H -2.983 -3.379 3.319; H -4.652 -3.895 2.947; H -4.237 -2.158 2.953; H 1.363 1.644 5.174; H 0.108 2.865 4.808; H 1.620 3.353 5.624; H 0.509 4.594 2.989; H 2.033 5.094 3.767; H 2.045 4.574 2.062; H -1.659 3.286 3.027; H -3.410 3.543 3.265; H -2.758 3.466 1.616; H -4.384 0.136 1.864; H -5.061 1.635 2.561; H -4.297 1.687 0.959; H -3.055 -0.088 4.075; H -3.690 1.476 4.647; H -1.929 1.213 4.555; H 0.170 -1.597 -5.900; H 1.457 -1.229 -4.723; H 0.204 -0.010 -5.090; H 1.777 1.808 -4.418; H 3.501 2.253 -4.478; H 3.030 0.588 -4.052; H -0.179 -0.490 5.067; H -1.304 -1.791 4.586; H 0.019 -2.132 5.731; H -2.615 -1.924 -3.419; H -2.206 -0.363 -4.209; H -2.197 -1.885 -5.144; H 1.306 3.696 -2.710; H 3.022 4.148 -2.916; H 2.388 3.858 -1.284; H -2.702 -4.691 -0.204; H -3.741 -5.399 1.060; H -2.088 -4.876 1.472; H 3.820 2.847 2.580; H 3.827 3.348 4.291; H 3.548 1.637 3.877; H 0.828 -3.315 -3.323; H -0.361 -3.672 -4.607; H -0.901 -3.592 -2.918; H 4.340 0.744 -1.824; H 4.859 2.360 -2.379; H 4.101 2.190 -0.783; H -0.475 -3.668 3.006; H 0.749 -4.018 4.258; H 1.271 -3.732 2.586; H 2.250 -0.518 4.169; H 2.399 -2.111 4.963; H 2.811 -1.952 3.243"}}}, "run_times": ["r²SCAN single point on a molecule, to choose its spin, in VASP (120 atoms): 219 s on 32 vCPUs (Intel Xeon).", "rev-vdW-DF2 relaxation of a crystal and its cell in VASP (240 atoms): 4,178 s on 32 vCPUs (AMD EPYC).", "single points on a crystal, up to r²SCAN+rVV10, in VASP (240 atoms): 1,978 s on 32 vCPUs (AMD EPYC).", "single points on a crystal, up to PBE0, in VASP (240 atoms): 9,230 s on 32 vCPUs (Intel Xeon).", "rev-vdW-DF2 single point on a molecule in its crystal's shape, in VASP (120 atoms): 321 s on 32 vCPUs (AMD EPYC).", "a search of a molecule's shapes, with the learned potential OrbMol-v2 (120 atoms): 1,484 s on 8 vCPUs (AMD EPYC).", "rev-vdW-DF2 relaxation of a molecule in VASP, 2 runs (120 atoms): 2,316 to 6,757 s each on 32 vCPUs (Intel Xeon).", "single points on a molecule, up to r²SCAN+rVV10, in VASP (120 atoms): 1,901 s on 32 vCPUs (Intel Xeon).", "single points on a molecule, up to PBE0, in VASP (120 atoms): 2,730 s on 32 vCPUs (Intel Xeon)."]}